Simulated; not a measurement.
{"formula": "Sr3CrTi2O9", "space_group": "P-3m1", "property": "surface energy and band edges", "of": {"face": "(0 1 -1 1)", "terminations": ["CrTi2O6, with Sr3O3 at 1.93 Å beneath it as cut", "Sr3O3, with CrTi2O6 at 1.93 Å beneath it as cut"]}, "method": {"name": "r²SCAN on a slab, with HSE06 for the band edges that are marked so", "program": "dft"}, "notes": ["The cut breaks 26.5 Sr–O (2.70 to 2.76 Å), 4.4 Ti–O (1.94 to 1.97 Å) and 2.2 Cr–O (1.89 Å) bonds per nm², for the two new faces together.", "The slab's two sides differ, so its energy and stress are their means, and any pair of numbers is in the order of the terminations.", "In r²SCAN+U (U = 1 eV on Cr and 1.4 eV on Ti) the crystal has a gap of 0.46 eV. Here it's relaxed and cut without the U, which our slabs keep only for closed shells, or for magnets with a clear gap. The slab's d or f electrons may still have settled in other orbitals than the crystal's, which isn't checked directly.", "The slab is bare and stoichiometric. A learned potential (PET-OMat) chose its cut and starting positions, from which r²SCAN relaxed it, with its middle held.", "The remaining notes are on the crystal's structure and ground state.", "r²SCAN can choose the wrong magnetic order, or give one to a crystal that really has none."], "caution": "Some of these results are doubtful; see the notes after them.", "values": {"mean_surface_energy_J_per_m2": null, "ionisation_energy_eV": null, "electron_affinity_eV": null}, "structure": {"cell": {"a": 5.482, "c": 6.715}, "sites": [["Sr", "1a", 0, 0, 0], ["Sr", "2d", "1/3", "2/3", 0.3348], ["Cr", "1b", 0, 0, 0.5], ["Ti", "2d", "1/3", "2/3", 0.8307], ["O", "3e", 0.5, 0, 0], ["O", "6i", 0.1645, 0.8355, 0.664]], "relaxed_in": "r²SCAN", "starting_structure": "a calculated one from the Alexandria database", "slab": {"atoms": 150, "thickness_A": 19.3, "surface_cell": {"a": 8.66, "b": 10.98, "gamma": 72.1}}}, "ground_state": {"method": "r²SCAN", "program": "dft", "energy_above_hull_meV_per_atom": 7, "magnetic_order": "antiferromagnetic"}, "notes_on_the_results": {"notes": ["The slab, or the cell that it's set against, may not have kept the crystal's state of spins and orbitals. So its figures are unreliable, and none is given as a value.", "The remaining notes are on the crystal's structure and ground state.", "In its magnetic order, a distortion strains the crystal by up to 0.7% and shifts atoms by up to 0.04 Å, which is averaged out in the structure that is given.", "Without a U, the gap in r²SCAN of a compound with moments on an open d shell can be several times too narrow."], "on_the_method": {"known_error": "None applies, since it gives no value."}}, "run_times": {"this_property": ["The learned potential PET-OMat, first guess at the structure, which DFT may not use (30 atoms): 11 s on 4 vCPUs (AMD EPYC).", "The learned potential PET-OMat, screening and relaxations of candidate slabs, 4 runs: from 83 s (at most 96 atoms, 1 face) to 11 min (at most 200 atoms, 5 faces) on 16 vCPUs (AMD EPYC), summing to 21 min.", "r²SCAN single point, 19 runs (spin-polarised): from 26 s (30 atoms, 108 k-points) to 13 min (90 atoms, 60 k-points, cell with vacuum) on 16 vCPUs (AMD EPYC), summing to 73 min.", "r²SCAN single point, 3 runs (90 atoms, 90 k-points, spin-polarised, cell with vacuum): 12 to 16 min each on 32 vCPUs (AMD EPYC), summing to 40 min.", "r²SCAN relaxation in a fixed cell, 11 runs (spin-polarised, cell with vacuum): from 3.4 min (60 atoms, 15 k-points, 9 steps) to 20 min (90 atoms, 20 k-points, 16 steps) on 16 vCPUs (AMD EPYC), summing to 1.8 h.", "HSE06 single point with band energies (30 atoms, 18 k-points, bands at 6 k-points, spin-polarised): 86 s on 16 vCPUs (AMD EPYC).", "r²SCAN single point with band energies (30 atoms, 18 k-points, bands at 1 k-point, spin-polarised): 25 s on 4 vCPUs (AMD EPYC).", "r²SCAN single point with band energies, 2 runs (spin-polarised): 20 s (30 atoms, 64 k-points, bands at 1 k-point) and 12 min (150 atoms, 12 k-points, bands at 17 k-points, cell with vacuum) on 16 vCPUs (AMD EPYC).", "HSE06 single point, 3 runs (spin-polarised, cell with vacuum): from 7.9 min (90 atoms, 4 k-points) to 13 min (60 atoms, 12 k-points) on 16 vCPUs (AMD EPYC), summing to 34 min.", "HSE06 single point, unfinished (60 atoms, 12 k-points, spin-polarised, cell with vacuum): 20 h on 16 vCPUs (AMD EPYC).", "Together these used 408 vCPU-hours.", "These runs were for 4 cuts of its faces together."]}}